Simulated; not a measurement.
{"formula": "CdAl2Se4", "space_group": "I-4", "property": "relaxed structure and formation energy", "method": {"name": "r²SCAN+rVV10", "program": "dft", "known_error": "On compounds with a large volume per atom in our tests, it missed measured formation enthalpies by 0.06 eV per atom and volumes by 1.7% on average. Its competing phases and elements may have used one too. Put on one zero, their energies agreed within 0.13 meV per atom in nine of ten, but about one magnetic run in fifty ended in another state."}, "notes": ["A learned potential took the relaxation's first steps, and DFT finished it. No distortion of lower symmetry was looked for, except any that an order of spins or orbitals brings, so the crystal may be unstable against one.", "The hull is built from a list of measured and predicted phases of these elements, in the same method. Most of those were relaxed by a learned potential and then loosely by DFT, which in a few left the potential's cell as it was.", "A label such as Al1 counts that element's sites, in the structure's order.", "The formation energy is relative to hcp Cd, fcc Al and trigonal Se.", "The gap in r²SCAN+rVV10 is typically 20 to 30% too narrow, by our tests."], "values": {"formation_energy_eV_per_atom": -0.955, "energy_above_hull_meV_per_atom": 0, "cohesive_energy_eV_per_atom": 3.76, "band_gap_eV": 2.68, "gap_is_direct": true, "least_direct_gap_eV": 2.68, "density_g_per_cm3": 4.48, "volume_Å3_per_atom": 25.53, "magnetic_order": "none", "dimensions_of_bonding": 3, "is_polar": false, "nearest_neighbours_Å": {"Al–Se": 2.4, "Cd–Se": 2.65}, "neighbours": {"Cd": "4 Se at 2.65 Å [CdSe₄ tetrahedron]", "Al1": "4 Se at 2.40 Å [AlSe₄ tetrahedron, angles 104 to 112°]", "Al2": "4 Se at 2.40 Å [AlSe₄ tetrahedron, angles 105 to 120°]", "Se": "2 Al at 2.40 Å (111° apart) and 1 Cd at 2.65 Å"}, "shortest_distances_of_other_pairs_Å": {"Cd–Al": 3.94, "Al–Al": 3.94}, "lowest_mixture_of_other_formulas": [{"formula": "Cd2Al2Se5", "space_group": "P2_1", "share_of_atoms": 0.643, "formation_energy_eV_per_atom": -0.9, "structure_is_by_analogy": true}, {"formula": "Al2Se3", "space_group": "Pnma", "share_of_atoms": 0.357, "formation_energy_eV_per_atom": -0.996, "structure_is_by_analogy": true}], "energy_above_that_mixture_meV_per_atom": -21}, "measured": ["Measured at an unlisted temperature: a = 5.747 Å and c = 10.680 Å (Hahn et al., Zeitschrift für anorganische und allgemeine Chemie 279, 241, 1955; COD 1537367). The relaxed volume is 1.3% larger. In the measured cell, the relaxed fractional coordinates put every atom within 0.04 Å of its measured place.", "The measured optical gap is 2.95 eV, assuming a direct transition, at room temperature, by optical transmittance and reflectance, on a single crystal, taken here to be of the form with space group I-4 (Krauss et al., Crystal Research and Technology, 1997).", "The measured bulk modulus is 52.1 GPa, at room temperature, by high-pressure x-ray diffraction (from a paper on the web site core.ac.uk).", "Measured: band gap 3.08 eV (13 K, optical energy gap).", "Measured: density 4.54 g/cm³ (tetragonal, chalcopyrite type, calculated from X-ray cell).", "Measured: density 4.5 g/cm³ (tetragonal, chalcopyrite type, experimental).", "Measured: volume 25.20 Å³/atom (diffraction)."], "structure": {"cell": {"a": 5.774, "c": 10.72}, "sites": [["Cd", "2a", 0, 0, 0], ["Al", "2b", 0, 0, 0.5], ["Al", "2c", 0, 0.5, 0.25], ["Se", "8g", 0.2343, 0.228, 0.3623]], "relaxed_in": "r²SCAN+rVV10", "before_relaxation": {"source": "a measured one from the Crystallography Open Database", "space_group": "I-4", "cell": {"a": 5.747, "c": 10.68}, "sites": [["Cd", "2a", 0, 0, 0], ["Al", "2b", 0, 0, 0.5], ["Al", "2c", 0, 0.5, 0.25], ["Se", "8g", 0.23, 0.23, 0.365]]}}, "notes_on_the_results": {"notes": ["Through its 4 Se, Cd shares corners with 8 Al. Through its 4 Se, each Al shares corners with 4 Cd and 4 Al (Al–Se–Al 111°).", "The Al₂Se₃ in the mixture lies 5 meV per atom below a measured form, which is in space group Cc (COD 2310488).", "Learned potentials relaxed some other structures of this formula and put them higher, and DFT didn't calculate them, so one may still be lower. The nearest are in space groups I-42m, P-42m and Fd-3m, and are estimated to lie about 20, 20 and 40 meV per atom higher.", "The relaxed crystal is itself among the listed phases, one from the Materials Project, and the Materials Project or the COD lists a sample in its space group.", "No moments survive from a start with parallel spins.", "The band gap is direct, at Γ."]}, "run_times": {"relaxation_and_ground_state": ["r²SCAN+rVV10 single point, 2 runs (7 atoms): 11 s (245 k-points) and 13 s (4×4×4 k-mesh, spin-polarised) on 4 vCPUs (AMD EPYC).", "r²SCAN+rVV10 relaxation (7 atoms, 4×4×4 k-mesh, 5 steps): 14 s on 4 vCPUs (AMD EPYC).", "r²SCAN+rVV10 single point with band energies, 2 runs (7 atoms, 4×4×4 k-mesh): 11 s (bands at 18 k-points) and 13 s (bands at 62 k-points) on 4 vCPUs (AMD EPYC).", "Together these used 4.1 vCPU-minutes."]}}